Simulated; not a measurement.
{"formula": "MgCr2F12", "space_group": "P-1", "property": "band gap and magnetic moments under pressure", "method": {"name": "r²SCAN+U+rVV10 (U = 1 eV on Cr), from cells of slightly less and more volume with the shape and atoms relaxed, at 0 K", "program": "dft", "known_error": "In our tests of r²SCAN on nine mostly stiff crystals without moments, the gap's dE/d ln V was on average 1.0 eV from the measured one and its dE/dP 7 meV per GPa, though a soft crystal's error per GPa can be many times that, and those tests say nothing of a magnet's slopes."}, "notes": ["Its molecules, chains or layers are only weakly bound to one another, so the modulus, and any slope per GPa, is rough.", "The remaining notes are on the crystal's structure and ground state.", "In our tests on five chlorides and bromides, the gap in r²SCAN with a U was up to 1.5 eV too narrow. We have tested no fluoride, whose gap may be several eV too narrow.", "r²SCAN+U+rVV10 can choose the wrong magnetic order, or give one to a crystal that really has none."], "caution": "Some of these results are doubtful; see the notes after them.", "structure": {"cell": {"a": 4.777, "b": 4.816, "c": 8.798, "alpha": 89.82, "beta": 90.69, "gamma": 119.48}, "sites": [["Mg", "1a", 0, 0, 0], ["Cr", "2i", 0.3391, 0.6636, 0.2623], ["F", "2i", 0.0365, 0.6639, 0.361], ["F", "2i", 0.0452, 0.3469, 0.1343], ["F", "2i", 0.3133, 0.9494, 0.1316], ["F", "2i", 0.356, 0.3095, 0.8711], ["F", "2i", 0.3639, 0.0399, 0.6287], ["F", "2i", 0.3723, 0.3742, 0.3589]], "relaxed_in": "r²SCAN+U+rVV10 (U = 1 eV on Cr)", "starting_structure": "a calculated one from the Alexandria database"}, "values": {"gap_slope_with_pressure_meV_per_GPa": -39.9, "gap_slope_with_log_volume_eV": 0.89, "least_direct_gap_slope_with_log_volume_eV": 1.07, "log_moment_slope_with_log_volume": -0.02, "hydrostatic_bulk_modulus_GPa": 22.2}, "ground_state": {"method": "r²SCAN+U+rVV10", "program": "dft", "energy_above_hull_meV_per_atom": 0, "band_gap_eV": 0.73, "magnetic_order": "ferromagnetic", "kind_of_order_is_decided_in_this_method": false}, "notes_on_the_results": {"notes": ["With 2% less and more volume (steps of 0.02 in ln V), and the shape and atoms relaxed, in the same magnetic order, the pressure changes by +0.49 and −0.40 GPa, which is a bulk modulus of 22.2 GPa. Each 1% of volume changes a by 0.35%, b by 0.36% and c by 0.27%, and the angles too.", "The r²SCAN+U+rVV10 gap changes by −18 meV when squeezed and by +18 meV when stretched, so dE/d ln V is 0.89 eV and dE/dP is −39.9 meV per GPa.", "The least direct gap changes by −22 meV when squeezed and by +21 meV when stretched, so its dE/d ln V is 1.07 eV and its dE/dP is −48.2 meV per GPa.", "The integral of the spin density's size, which is 0.17 μB per atom, changes by +0.04% when squeezed and by −0.04% when stretched, so d ln m/d ln V is −0.02. The net moment doesn't change.", "A slope of under 1 eV in the volume is within the method's error, so even its sign is unsure.", "The remaining notes are on the crystal's structure and ground state.", "The magnetic order is undecided, since the lowest states are too close to rank with confidence."]}, "run_times": {"this_property": ["r²SCAN+U+rVV10 relaxation in a fixed cell, 11 runs (15 atoms, 256 k-points, spin-polarised): from 29 s (1 step) to 2.1 min (6 steps) on 16 vCPUs (AMD EPYC), summing to 13 min.", "r²SCAN+U+rVV10 single point with band energies, 3 runs (15 atoms, 256 k-points, spin-polarised): from 18 s (bands at 90 k-points) to 32 s (bands at 91 k-points) on 16 vCPUs (AMD EPYC), summing to 76 s.", "Together these used 3.8 vCPU-hours."]}}